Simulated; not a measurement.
{"formula": "Nb2MoO8", "space_group": "P1", "property": "point defect", "of": {"defect": "Fe on Nb's site", "site": ["Nb", "1a", 0.3686, 0.1323, 0.2625]}, "method": {"name": "DD-RSH-CAM supercell at one k-point, with the atoms held where r²SCAN left them after a search in PBEsol, and corrected for its size", "program": "VASP 6.6.1, with our DFT code for the band gap and the permittivities, and pydefect 0.10.1 for the correction", "known_error": "Only four levels of V to Ni in semiconductors were checked, which were 0.5 eV from measured ones on average and up to 1.2."}, "notes": ["VASP then ran DD-RSH-CAM on four of the defect's structures and on the perfect cell, with the atoms held. Those are the states that were stable in r²SCAN or might become so, with any other spin that lay lowest in PBEsol but that neither of the two could hold, and the hybrid hasn't tested any other charge. The valence-band top is the perfect cell's highest level, moved by r²SCAN's step from its k-point to the true top, and the gap of 4.4 eV is DD-RSH-CAM's by our DFT code. DD-RSH-CAM's share of exact exchange falls from 100% at short range to 20% at long range, which is the inverse of the crystal's electronic permittivity, and is half way between at 0.4 Å. Where a band edge is made of d levels whose shell isn't full, DD-RSH-CAM's gap can be far too wide: by 1 to 3 eV in the monoxides from MnO to NiO (Liu et al., 2020, J. Phys.: Condens. Matter 32, 015502). In our tests it is 0.7 eV too wide in TiO₂, whose shell is empty, and in LiCoO₂, whose cobalt has no moment, it is 6.5 eV where HSE06 gives 4.2.", "Only the nearest neighbours are listed, so longer bonds may be left out.", "The remaining notes are on the crystal's structure and ground state.", "The gap in r²SCAN is typically 20 to 30% too narrow, by our tests."], "caution": "Some of these results are doubtful; see the notes after them.", "values": {"host_band_gap_eV": 4.36, "stable_charges": null, "transition_levels": [{"charges": "+1/-1", "above_valence_band_eV": null, "below_conduction_band_eV": null}, {"charges": "-1/-2", "above_valence_band_eV": 2.02, "below_conduction_band_eV": 2.34}]}, "structure": {"cell": {"a": 3.855, "b": 3.982, "c": 10.274, "alpha": 89.59, "beta": 79.19, "gamma": 89.85}, "sites": [["Nb", "1a", 0, 0, 0], ["Nb", "1a", 0.3686, 0.1323, 0.2625], ["Mo", "1a", 0.2764, 0.1532, 0.6317], ["O", "1a", 0.1059, 0.0658, 0.8135], ["O", "1a", 0.238, 0.5828, 0.6315], ["O", "1a", 0.2877, 0.0742, 0.4492], ["O", "1a", 0.3681, 0.5784, 0.2603], ["O", "1a", 0.4761, 0.0607, 0.0486], ["O", "1a", 0.7226, 0.0939, 0.6315], ["O", "1a", 0.8936, 0.072, 0.2135], ["O", "1a", 0.9983, 0.5542, 0.0014]], "relaxed_in": "r²SCAN", "starting_structure": "a calculated one from the Alexandria database"}, "ground_state": {"method": "r²SCAN", "program": "our DFT code", "energy_above_hull_meV_per_atom": 14, "magnetic_order": "none"}, "notes_on_the_results": {"notes": ["Charges from +1 to −3 were calculated, in a supercell of 88 atoms whose images lie 11.1 Å apart. There, at one mean-value k-point, away from Γ, VASP relaxed 27 defect structures with PBEsol, and then, with r²SCAN, the best at each charge that the defect held. A relaxation stops, often at its first step in the second functional, once it is predicted to gain under 4 meV more in the first or 8 meV in the second, and that gain is counted. One that runs out of steps may have up to 50 meV left. The size correction (after Kumagai and Oba) uses a static permittivity of 11 to 36 by axis. Of two sites it is on the one that is lowest at a charge of −3, by 0.04 eV in PBEsol. Its other charges were started only there, and on another site its levels may differ.", "As the Fermi level rises through the gap, the defect's charge seems to go from +1 to −1, then −2. (+1/−1) isn't settled: at a charge of 0, a further hole may well be held like the one before it, but this method can't show by how much. Whatever that state's energy, the charges +1 and −1 cross 0.50 eV above the valence-band top and 3.87 eV below the conduction-band bottom, so the acceptor level is at least that deep. The charge of +1 may not be stable at all, since the state at a charge of 0 may lie lower. (−1/−2) lies 2.02 eV above the valence-band top and 2.34 eV below the conduction-band bottom.", "Counting from the valence-band top, the study from r²SCAN's energies, in HSE06's gap of 3.3 eV, has (+1/0) at 0.68 eV; (0/−1) at 1.32 eV; (−1/−2) at 1.98 eV. That puts (+1/0) 2.61 eV, (0/−1) 1.97 eV and (−1/−2) 1.31 eV below HSE06's conduction-band bottom.", "At a charge of −2, with five unpaired electrons and 90% of the atoms' spin on one Fe, it has 5 O at 1.80 to 2.16 Å, where Nb had 5 O at 1.78 to 2.21 Å. At a charge of −1, with four unpaired electrons and 81% of the atoms' spin on one Fe, it has 5 O at 1.67 to 2.02 Å, where Nb had 4 O at 1.78 to 2.01 Å. At a charge of +1, with four unpaired electrons and 54% of the atoms' spin on one Fe, it has 6 O at 1.68 to 1.95 Å, where Nb had 4 O at 1.78 to 2.01 Å.", "At a charge of −1, DD-RSH-CAM leaves a force of 7.8 eV/Å, net of any in the perfect cell, on an atom, so that state might gain up to some tenths of an eV by relaxing.", "At a charge of 0 at least one starting structure didn't settle, or rearranged the whole cell, and is left out. Where Fe has a partly filled d or f shell, its levels are less sure, since its structures and spins come from semilocal functionals, and a hybrid too can misplace such a shell.", "These further numbers aren't settled. By DD-RSH-CAM's own states, at +1, 0, −1 and −2, (0/−1) lies 0.89 eV inside the valence band.", "In r²SCAN another spin lay about as low at a charge of +1. The hybrid may not have been run with that spin, so such a charge may be more stable than it seems here."]}, "run_times": {"this_property": ["Our DFT code, r²SCAN DFPT permittivity and Born charges with their ground state (11 atoms, 112 k-points, further k-points of its own for the field's response): 19 s on 16 vCPUs (AMD EPYC).", "Our DFT code, RPA@r²SCAN dielectric matrix at one q-point with its ground state (11 atoms, 4 k-points, 646 empty bands, 150 eV screening cutoff): 16 s on 16 vCPUs (AMD EPYC).", "Our DFT code, DD-RSH-CAM single point (11 atoms, 60 k-points): 69 s on 16 vCPUs (AMD EPYC).", "Our DFT code, DD-RSH-CAM's screened stand-in single point with band energies (11 atoms, 60 k-points, bands at 4 k-points): 2.0 min on 16 vCPUs (AMD EPYC).", "Our DFT code, r²SCAN single point (11 atoms, 60 k-points): 9 s on 4 vCPUs (AMD EPYC).", "Our DFT code, HSE06 single point with band energies (11 atoms, 60 k-points, bands at 4 k-points): 82 s on 16 vCPUs (AMD EPYC).", "Our DFT code, r²SCAN single point with band energies (11 atoms, 128 k-points, bands at 4 k-points): 18 s on 4 vCPUs (AMD EPYC).", "Our DFT code, r²SCAN DFPT Γ-point phonons, permittivity and Born charges with their ground state (11 atoms, 112 k-points, further k-points of its own for the field's response): 43 s on 16 vCPUs (AMD EPYC).", "pydefect, finite-size charge corrections, 30 runs: 2 to 4 s each on 4 vCPUs (AMD EPYC), summing to 82 s.", "Its runs, timed or not, include those on the perfect crystal, and the semilocal search for the defect's structures."]}}